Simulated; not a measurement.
{"formula": "Bi3IrO7", "space_group": "Cmcm", "property": "vacancy", "of": {"defect": "O vacancy", "charge": 0}, "method": {"name": "r²SCAN supercell, relaxed in a fixed cell", "program": "dft", "known_error": "In 25 pure metals the vacancy's energy was 0.3 eV from the measured one on average and up to 1.1 eV off, and O's in twelve oxides 0.8 eV and up to 1.9; no alloy or metallic compound was checked, and of magnetic compounds only two oxides, whose O vacancies were 0.3 and 0.9 eV too high."}, "notes": ["An element's sites are numbered in the order in which the structure lists them.", "The values leave out spin–orbit coupling.", "The remaining notes are on the crystal's structure and ground state.", "Without a U, r²SCAN can turn an insulating oxide or halide with moments into a metal.", "r²SCAN can give a metal moments that are too large, or that the real one lacks, and can choose the wrong order."], "caution": "The crystal's structure or ground state is in some doubt; see the notes after the results.", "structure": {"cell": {"a": 7.701, "b": 10.678, "c": 7.5}, "sites": [["Bi", "4a", 0, 0, 0], ["Bi", "8g", 0.2352, 0.2634, 0.25], ["Ir", "4b", 0, 0.5, 0], ["O", "4c", 0, 0.137, 0.25], ["O", "4c", 0, 0.4407, 0.25], ["O", "4c", 0, 0.8629, 0.25], ["O", "16h", 0.1918, 0.3781, 0.5308]], "relaxed_in": "r²SCAN", "starting_structure": "a calculated one from the Alexandria database"}, "values": {"formation_energy_with_its_atom_put_in_its_element_eV": null, "element_as": null, "change_of_net_moment_muB": null}, "ground_state": {"method": "r²SCAN", "program": "dft", "energy_above_hull_meV_per_atom": 32, "magnetic_order": "ferromagnetic", "kind_of_order_is_decided_in_this_method": false}, "notes_on_the_results": {"notes": ["Its energy isn't settled. The crystal itself has a lower form, into which the defect lets it relax. With the atom put back, the supercell of 66 atoms relaxes to 4 meV per atom under the crystal, or 0.29 eV in all. There Bi has moved furthest, by 0.30 Å, and to within 0.1 Å the space group is C2. In a metal, so small a gain may come from the sampling of k-points. In a supercell of 66 atoms that repeats every 10.0 Å, the calculation gave 0.75 eV for the vacancy on O3, against O₂ molecules. The vacancy is set against the supercell relaxed without it, which lies 0.29 eV under the undistorted crystal. The cell's net moment changed by −2.60 μB. A lone vacancy's energy in this crystal may be very different, so nothing here counts as a value. A learned potential (PET-OMat) gave DFT its first guess.", "The remaining notes are on the crystal's structure and ground state.", "The crystal lies 32 meV per atom above another structure of this formula, one built by analogy with a form of Bi₃SbO₇, in space group P-1.", "The magnetic order is undecided, since the lowest states are too close to rank with confidence.", "Spin–orbit coupling takes the ground state's largest spin moment from 0.29 to 0.20 μB."]}, "run_times": {"this_property": ["The learned potential PET-OMat, relaxations of a supercell with a vacancy (65 atoms, 4 defect positions): 1.9 min on 16 vCPUs (AMD EPYC).", "r²SCAN relaxation in a fixed cell, 6 runs (18 k-points, spin-polarised): from 2.2 min (66 atoms, 9 steps) to 3.9 min (65 atoms, 15 steps) on 16 vCPUs, summing to 16 min.", "r²SCAN single point, 4 runs (spin-polarised): from 61 s (65 atoms, 18 k-points) to 5.8 min (65 atoms, 180 k-points) on 16 vCPUs, summing to 11 min.", "r²SCAN single point (22 atoms, 54 k-points, spin-polarised): 29 s on 4 vCPUs (Intel Xeon Gold 6455B).", "r²SCAN single point, 4 runs (spin-polarised): from 5 s (65 atoms, 18 k-points) to 15 s (65 atoms, 180 k-points) on one H100 GPU, summing to 39 s.", "r²SCAN single point (65 atoms, 180 k-points, spin-polarised): 8.2 min on 16 vCPUs (AMD EPYC).", "Together these used 10 vCPU-hours and 39 s of an H100.", "Its runs, timed or not, include those on the perfect crystal, but not any shared ones behind its element's energy."]}}